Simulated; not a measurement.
{"formula": "Rb4Pd3Br10", "space_group": "I4/mmm", "property": "magnetic ground state among collinear orders", "method": {"name": "r²SCAN+rVV10", "program": "dft", "known_error": "On oxides and halides that come out as metals without a U in our tests, it told rightly whether a magnet has a net moment or is an antiferromagnet in 25 of 44, and gave moments to 32 of 38 that have no magnetic order. Its competing phases and elements may have used any of our builds. Put on one zero, their energies agreed within 0.13 meV per atom in nine of ten, but about one magnetic run in fifty ended in another state."}, "notes": ["The moments are spins alone, and a site's is that within a sphere whose radius is about 0.4 of its atom's shortest bond.", "A label such as Pd1 counts that element's sites, in the structure's order.", "Without a U, r²SCAN+rVV10 can turn an insulating oxide or halide with moments into a metal.", "r²SCAN+rVV10 can give a metal moments that are too large, or that the real one lacks, and can choose the wrong order."], "caution": "Some of these results are doubtful; see the notes after them.", "structure": {"cell": {"a": 5.202, "c": 37.316}, "sites": [["Rb", "4e", 0, 0, 0.3003], ["Rb", "4e", 0, 0, 0.4316], ["Pd", "2a", 0, 0, 0], ["Pd", "4e", 0, 0, 0.1394], ["Br", "4c", 0, 0.5, 0], ["Br", "4e", 0, 0, 0.0704], ["Br", "4e", 0, 0, 0.2093], ["Br", "8g", 0, 0.5, 0.1375]], "relaxed_in": "r²SCAN+rVV10", "starting_structure": "a calculated one from the Alexandria database"}, "values": {"magnetic_order": "antiferromagnetic", "kind_of_order_is_decided_in_this_method": true, "net_moment_μB_per_formula_unit": 0.0, "site_moments_μB": {"Pd1": [0.48, -0.48], "Pd2": [0.48, -0.48], "Br3": [0.04, -0.04]}, "list_of_orders": [{"order": "spins opposed in all of the Pd2–Pd2 pairs at 5.19 Å and half at 9.02 Å (0.2 μB on only 2/3 of the Pd)", "energy_meV_per_magnetic_atom": -5.9}, {"order": "the ground state's order (spins opposed in all of the Pd1–Pd1 pairs at 5.19 Å, all of the Pd2–Pd2 pairs at 5.19 Å, all of the Pd1–Pd2 pairs at 5.20 Å and half of the Pd2–Pd2 pairs at 9.02 Å)", "energy_meV_per_magnetic_atom": -5.3}, {"order": "spins opposed in none of the Pd1–Pd1 pairs at 5.19 Å, none of the Pd2–Pd2 pairs at 5.19 Å, none of the Pd1–Pd2 pairs at 5.20 Å and all of the Pd2–Pd2 pairs at 9.02 Å (0.2 μB on only 1/3 of the Pd)", "energy_meV_per_magnetic_atom": -4.2}, {"order": "no moments", "energy_meV_per_magnetic_atom": 0}]}, "ground_state": {"method": "r²SCAN+rVV10", "program": "dft", "energy_above_hull_meV_per_atom": 0}, "notes_on_the_results": {"notes": ["By their coarse meshes of k-points, the list's energies can be several meV off.", "Spins are opposed in all of the Pd1–Pd1 pairs at 5.20 Å and in all of the Pd1–Pd2 pairs at 5.20 Å. The pairs that Br bridges at over 140° are Pd–Br–Pd at 5.20 Å (177 to 180°), all opposed.", "This is the lowest state found from 11 collinear starts. The list's distances and energies, per Pd, are from rougher runs with fewer k-points, on the structure relaxed from parallel spins. With the two compared states relaxed and with the full k-points, this state lies 7.0 meV per Pd below the state without moments. The order that is lowest in the list has no final run to set against this one, so the pattern of the opposed spins is in doubt."]}}